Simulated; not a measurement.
{"formula": "Sc5Sb4Te", "space_group": "Immm", "property": "Bader charges", "method": {"name": "r²SCAN+rVV10, with Bader's analysis of the density", "program": "our DFT code", "known_error": "In our tests on over 100 crystals, our DFT code's and VASP's mean charges of an element differed by 0.01 e in the median, and by about 0.3 e at most, in perchlorates, where our DFT code's match a calculation with all the electrons."}, "notes": ["A Bader charge is not an oxidation state: in a salt it's usually smaller, and in an alloy it also counts how the atoms share the space.", "Our own script averages the atoms' charges, and gives any maximum of the density on a bond between two like atoms of a non-metal or metalloid to those atoms.", "Electrons between the atoms, as in an electride, count as an atom's unless the density has a maximum there.", "The values leave out spin–orbit coupling."], "values": {"mean_charges_e": {"Sc": 1.58, "Sb": -1.63, "Te": -1.36}, "mean_basin_volumes_Å3": {"Sc": 12.2, "Sb": 38.1, "Te": 37.8}}, "structure": {"cell": {"a": 4.145, "b": 5.854, "c": 20.718}, "sites": [["Sc", "2a", 0, 0, 0], ["Sc", "4i", 0, 0, 0.1993], ["Sc", "4i", 0, 0, 0.3956], ["Sb", "4j", 0.5, 0, 0.0993], ["Sb", "4j", 0.5, 0, 0.2991], ["Te", "2d", 0.5, 0, 0.5]], "relaxed_in": "r²SCAN+rVV10", "starting_structure": "a calculated one from the Alexandria database"}, "ground_state": {"method": "r²SCAN+rVV10", "program": "our DFT code", "energy_above_hull_meV_per_atom": 5, "magnetic_order": "none"}, "run_times": {"this_property": ["Our DFT code, r²SCAN+rVV10 single point with Bader charges (10 atoms, 392 k-points): 14 s on 16 vCPUs (AMD EPYC)."]}}